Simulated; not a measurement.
{"formula": "Ag2HgO2", "space_group": "P4_32_12", "property": "relaxed structure and formation energy", "method": {"name": "r²SCAN", "program": "dft", "known_error": "On oxides and halides in our tests, it missed measured formation enthalpies by 0.07 eV per atom and volumes by 1% on average. Its competing phases and elements may have used any of our builds. Put on one zero, their energies agreed within 0.13 meV per atom in nine of ten, but about one magnetic run in fifty ended in another state."}, "notes": ["A learned potential took the relaxation's first steps, and DFT finished it. No distortion of lower symmetry was looked for, except any that an order of spins or orbitals brings, so the crystal may be unstable against one.", "The values with spin–orbit coupling rest on a further run, with no atom moved. All the others leave it out.", "The hull is built from a list of measured and predicted phases of these elements, in the same method. Most of those were relaxed by a learned potential and then loosely by DFT, which in a few left the potential's cell as it was.", "In our tests the cohesive energies of 22 transition metals missed by 0.4 eV per atom on average, and a compound carries its elements' errors in proportion.", "The formation energy is relative to fcc Ag, solid Hg and O₂ molecules.", "Our list of phases has no other structure of this formula, so none was compared.", "r²SCAN puts Cu's and Ag's filled d levels too high, so such a compound's gap is typically 0.8 to 1.5 eV too narrow, and can close."], "caution": "Some of these results are doubtful; see the notes after them.", "values": {"formation_energy_eV_per_atom": -0.269, "energy_above_hull_meV_per_atom": 0, "cohesive_energy_eV_per_atom": 2.65, "band_gap_eV": 0.69, "gap_is_direct": true, "least_direct_gap_eV": 0.69, "density_g_per_cm3": 9.19, "volume_Å3_per_atom": 16.2, "magnetic_order": "none", "formation_energy_with_spin_orbit_eV_per_atom": -0.272, "band_gap_with_spin_orbit_eV": 0.68, "least_direct_gap_with_spin_orbit_eV": 0.68, "dimensions_of_bonding": 3, "is_polar": false, "nearest_neighbours_Å": {"Hg–O": 2.04, "Ag–O": 2.1}, "neighbours": {"Ag": "2 O at 2.10 and 2.11 Å (178° apart) and 6 Ag at 2.97 to 3.11 Å", "Hg": "4 O (2 at 2.04 and 2 at 2.58 Å, the nearest two 168° apart) [HgO₄, with angles of 80, 87, 102 and 168°]", "O": "2 Hg at 2.04 and 2.58 Å and 2 Ag at 2.10 and 2.11 Å"}, "shortest_distances_of_other_pairs_Å": {"Ag–Hg": 3.3, "Hg–Hg": 3.78}, "lowest_mixture_of_other_formulas": [{"formula": "Ag2O", "space_group": "Pn-3m", "share_of_atoms": 0.6, "formation_energy_eV_per_atom": -0.148, "structure_is_from": "the Materials Project"}, {"formula": "HgO", "space_group": "Pnma", "share_of_atoms": 0.4, "formation_energy_eV_per_atom": -0.403, "structure_is_from": "the Materials Project"}], "energy_above_that_mixture_meV_per_atom": -19}, "measured": ["Measured at an unlisted temperature: a = 6.174 Å and c = 8.422 Å (Deibele et al., Chemical Communications, 2000; COD 7109248). The relaxed volume is 0.9% larger. In the measured cell, the relaxed fractional coordinates put every atom within 0.06 Å of its measured place.", "Measured: volume 16.05 Å³/atom (diffraction)."], "structure": {"cell": {"a": 6.222, "c": 8.371}, "sites": [["Ag", "8b", 0.0015, 0.2456, 0.1221], ["Hg", "4a", 0.7888, 0.7888, 0], ["O", "8b", 0.1233, 0.2519, 0.7334]], "relaxed_in": "r²SCAN", "before_relaxation": {"source": "a measured one from the Crystallography Open Database", "space_group": "P4_32_12", "cell": {"a": 6.174, "c": 8.422}, "sites": [["Ag", "8b", 0.0023, 0.2464, 0.1232], ["Hg", "4a", 0.7825, 0.7825, 0], ["O", "8b", 0.1244, 0.2525, 0.7293]]}}, "notes_on_the_results": {"notes": ["With a gap as narrow as this crystal's, r²SCAN can put the wrong valley lowest, as it does in Ge.", "Through its 4 O, Hg shares corners with 4 Hg (Hg–O–Hg 109°). That count leaves out Ag.", "The relaxed crystal is itself among the listed phases, one from the Materials Project, and the Materials Project or the COD lists a sample in its space group.", "No moments survive from a start with parallel spins.", "The band gap is direct, at Γ."]}, "run_times": {"relaxation_and_ground_state": ["r²SCAN single point, 3 runs (20 atoms): from 16 s (36 k-points) to 31 s (36 k-points, spin-polarised) on 4 vCPUs, summing to 74 s.", "r²SCAN single point (20 atoms, 256 k-points): 13 s on 16 vCPUs (AMD EPYC).", "r²SCAN relaxation (20 atoms, 64 k-points, 6 steps): 35 s on 4 vCPUs (Intel Xeon 6975P-C).", "r²SCAN single point with band energies, 2 runs (20 atoms, 72 k-points): 37 s (bands at 3 k-points) and 58 s (bands at 61 k-points) on 4 vCPUs.", "r²SCAN+SOC single point with band energies (20 atoms, 36 k-points, bands at 9 k-points): 37 s on 16 vCPUs (AMD EPYC).", "Together these used 27 vCPU-minutes."]}}